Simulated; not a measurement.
{"formula": "Rb4AgBr3", "space_group": "Cmmm", "property": "electric field gradients and quadrupole couplings", "method": {"name": "r²SCAN+rVV10", "program": "dft", "known_error": "In our tests on 74 crystals, 83 quadrupole couplings of various elements lay typically 10% from the measured ones, and within 25% four times in five, though small ones can be far off."}, "notes": ["The gradients are for atoms at rest. Vzz is the tensor's principal value of largest size. A coupling is the size of eQVzz/h, for the isotope's tabulated quadrupole moment Q (Stone, IAEA, INDC(NDS)-0833, 2021). A site's number counts its element's sites in the structure's order.", "The remaining notes are on the crystal's structure and ground state.", "r²SCAN+rVV10 puts Cu's and Ag's filled d levels too high, so such a compound's gap is typically 1 to 2 eV too narrow, and can close."], "caution": "Some of these results are doubtful; see the notes after them.", "structure": {"cell": {"a": 9.828, "b": 13.825, "c": 4.863}, "sites": [["Rb", "4g", 0.2424, 0, 0], ["Rb", "4j", 0, 0.2469, 0.5], ["Ag", "2c", 0.5, 0, 0.5], ["Br", "2d", 0, 0, 0.5], ["Br", "4e", 0.25, 0.25, 0]], "relaxed_in": "r²SCAN+rVV10", "starting_structure": "a calculated one from the Alexandria database"}, "values": {"sites": {"Rb1": {"Vzz_1e21_V_per_m2": -0.44, "asymmetry": 0.55, "isotope": "87Rb", "quadrupole_coupling_size_MHz": 1.43, "highest_NQR_line_MHz": 0.753}, "Rb2": {"Vzz_1e21_V_per_m2": 0.56, "asymmetry": 0.43, "isotope": "87Rb", "quadrupole_coupling_size_MHz": 1.81, "highest_NQR_line_MHz": 0.934}, "Ag": {"Vzz_1e21_V_per_m2": -0.58, "asymmetry": 0.49}, "Br1": {"Vzz_1e21_V_per_m2": 0.24, "asymmetry": 0.85, "Vzz_axis": "along c", "isotope": "79Br", "quadrupole_coupling_size_MHz": 1.76, "highest_NQR_line_MHz": 0.983}, "Br2": {"Vzz_1e21_V_per_m2": 0.64, "asymmetry": 0.39, "Vzz_axis": "at 44° to its shortest bond (to Rb)", "isotope": "79Br", "quadrupole_coupling_size_MHz": 4.81, "highest_NQR_line_MHz": 2.47}}}, "ground_state": {"method": "r²SCAN+rVV10", "program": "dft", "energy_above_hull_meV_per_atom": 83, "magnetic_order": "none"}, "notes_on_the_results": {"notes": ["By Löwdin's projections, Br1's p orbital along the axis of Vzz holds 1.93 electrons, and the two across it 1.93 each on average; Br2's p orbital along the axis of Vzz holds 1.93 electrons, and the two across it 1.93 each on average. These counts move charge from anions to cations, so they compare only between sites with like neighbours, and to about 0.03 electron. In our tests an imbalance of under 0.2 electron followed the gradient poorly.", "Where the asymmetry is near 1, Vzz's sign and axis say little."]}, "run_times": {"this_property": ["r²SCAN+rVV10 single point with electric field gradients (8 atoms, 120 k-points): 22 s on 4 vCPUs (Intel Xeon).", "r²SCAN+rVV10 single point (8 atoms, 120 k-points): 26 s on 4 vCPUs (Intel Xeon).", "Together these used 3.2 vCPU-minutes."]}}